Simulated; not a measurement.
{"formula": "BaPuO4(OH)·H2O", "space_group": "P-1", "property": "electric field gradients and quadrupole couplings", "method": {"name": "r²SCAN+U (U = 1 eV on Pu)", "program": "dft", "known_error": "In our tests on 74 crystals, none a known magnet or with a U, 83 quadrupole couplings lay typically 10% from the measured ones, but small ones can be far off, and in four salts with nearly degenerate d orbitals Fe's Mössbauer splittings were mostly 1.6 to 3 times too large."}, "notes": ["The gradients are for atoms at rest. Vzz is the tensor's principal value of largest size. A coupling is the size of eQVzz/h, for the isotope's tabulated quadrupole moment Q (Stone, IAEA, INDC(NDS)-0833, 2021). A site's number counts its element's sites in the structure's order.", "Spin–orbit coupling is left out, which can move the gradients at and beside Pu. In our tests it moved some heavy elements' by next to nothing, and Bi's in Bi₂Se₃ by over half.", "The gradients are those of the magnetic state, whose order, uneven filling of the orbitals or slight distortion can give a site a gradient or an asymmetry that the structure's symmetry forbids. Where it makes a site's atoms differ, the largest is given. An NQR line leaves out the hyperfine field of that order, which would split it.", "Our tests had no ²H. Where water or a CH₃, NH₃ or NH₄ group turns, a measured coupling is an average, and can be far smaller.", "The remaining notes are on the crystal's structure and ground state.", "With spin–orbit coupling a gap in r²SCAN+U is usually too narrow, so it needn't be nearer the real one than the gap without.", "r²SCAN+U can choose the wrong magnetic order, or give one to a crystal that really has none."], "caution": "Some of these results are doubtful; see the notes after them.", "structure": {"cell": {"a": 6.737, "b": 6.988, "c": 7.395, "alpha": 89.5, "beta": 65.68, "gamma": 66.13}, "sites": [["Ba", "2i", 0.2091, 0.4599, 0.1672], ["Pu", "1a", 0, 0, 0], ["Pu", "1h", 0.5, 0.5, 0.5], ["O", "2i", 0.0769, 0.2314, 0.9801], ["O", "2i", 0.2115, 0.4921, 0.5389], ["O", "2i", 0.2481, 0.8407, 0.0705], ["O", "2i", 0.2925, 0.8649, 0.66], ["O", "2i", 0.3197, 0.082, 0.3268], ["O", "2i", 0.4659, 0.4346, 0.7521], ["H", "2i", 0.2633, 0.9539, 0.563], ["H", "2i", 0.3449, 0.9641, 0.2378], ["H", "2i", 0.4773, 0.0628, 0.3152]], "relaxed_in": "r²SCAN+U (U = 1 eV on Pu)", "starting_structure": "a guess, made by putting other elements into another crystal's structure, and relaxing or resizing it with learned potentials"}, "values": {"sites": {"Ba": {"Vzz_1e21_V_per_m2": 9.73, "asymmetry": 0.61, "isotope": "137Ba", "quadrupole_coupling_size_MHz": 55.5, "highest_NQR_line_MHz": 29.4}, "Pu1": {"Vzz_1e21_V_per_m2": null}, "Pu2": {"Vzz_1e21_V_per_m2": null}, "O1": {"Vzz_1e21_V_per_m2": 5.97, "asymmetry": 0.46, "Vzz_axis": "towards a neighbouring Pu", "isotope": "17O", "quadrupole_coupling_size_MHz": 3.69, "highest_NQR_line_MHz": 1.07}, "O2": {"Vzz_1e21_V_per_m2": 5.95, "asymmetry": 0.45, "Vzz_axis": "towards a neighbouring Pu", "isotope": "17O", "quadrupole_coupling_size_MHz": 3.69, "highest_NQR_line_MHz": 1.07}, "O3": {"Vzz_1e21_V_per_m2": 6.06, "asymmetry": 0.5, "Vzz_axis": "towards a neighbouring Pu", "isotope": "17O", "quadrupole_coupling_size_MHz": 3.75, "highest_NQR_line_MHz": 1.08}, "O4": {"Vzz_1e21_V_per_m2": 9.77, "asymmetry": 0.48, "Vzz_axis": "towards a neighbouring H", "isotope": "17O", "quadrupole_coupling_size_MHz": 6.05, "highest_NQR_line_MHz": 1.74}, "O5": {"Vzz_1e21_V_per_m2": -12.6, "asymmetry": 0.99, "isotope": "17O", "quadrupole_coupling_size_MHz": 7.79, "highest_NQR_line_MHz": 2.06}, "O6": {"Vzz_1e21_V_per_m2": 5.98, "asymmetry": 0.58, "Vzz_axis": "towards a neighbouring Pu", "isotope": "17O", "quadrupole_coupling_size_MHz": 3.7, "highest_NQR_line_MHz": 1.05}, "H1": {"Vzz_1e21_V_per_m2": 3.8, "asymmetry": 0.04, "isotope": "2H", "quadrupole_coupling_size_MHz": 0.263, "highest_NQR_line_MHz": 0.2}, "H2": {"Vzz_1e21_V_per_m2": 3.87, "asymmetry": 0.09, "isotope": "2H", "quadrupole_coupling_size_MHz": 0.268, "highest_NQR_line_MHz": 0.207}, "H3": {"Vzz_1e21_V_per_m2": 3.43, "asymmetry": 0.08, "isotope": "2H", "quadrupole_coupling_size_MHz": 0.237, "highest_NQR_line_MHz": 0.182}}}, "ground_state": {"method": "r²SCAN+U", "program": "dft", "energy_above_hull_meV_per_atom": 18, "magnetic_order": "ferrimagnetic"}, "notes_on_the_results": {"notes": ["In 10²¹ V/m², Vzz comes out as −73.0 (asymmetry 0.32) at Pu1 and −71.8 (asymmetry 0.35) at Pu2. That isn't given as a value, since the f shell may be partly filled, and this calculation can't be relied on for which of its orbitals are filled.", "By Löwdin's projections, O3's p orbital along the axis of Vzz holds 1.43 electrons, and the two across it 1.60 each on average; O4's p orbital along the axis of Vzz holds 1.50 electrons, and the two across it 1.74 each on average; O5's p orbital along the axis of Vzz holds 1.88 electrons, and the two across it 1.57 each on average. These counts move charge from anions to cations, so they compare only between sites with like neighbours, and to about 0.03 electron. In our tests such counts followed large changes of a gradient, but not always those of about 10%.", "Where the asymmetry is near 1, Vzz's sign and axis say little.", "The remaining notes are on the crystal's structure and ground state.", "The ground state's moments on plutonium are the spins alone, without the orbital moments that spin–orbit coupling brings. The real moments on plutonium, and their order, may be quite different, or they may vanish.", "Its opposed Pu moments are equal, as in an antiferromagnet, and it counts as ferrimagnetic only because no symmetry relates their sites.", "The electrons with a U may settle in several states, and this is the lowest that a search found in this cell."]}, "run_times": {"this_property": ["r²SCAN+U single point with electric field gradients (22 atoms, 150 k-points, spin-polarised): 32 s on 16 vCPUs (AMD EPYC).", "r²SCAN+U single point (22 atoms, 150 k-points, spin-polarised): 84 s on 16 vCPUs (Intel Xeon).", "Together these used 31 vCPU-minutes."]}}